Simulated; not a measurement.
{"formula": "TaSb3O8", "space_group": "Pc", "property": "relaxed structure and formation energy", "method": {"name": "r²SCAN", "program": "our DFT code", "known_error": "On oxides and halides in our tests, it missed measured formation enthalpies by 0.07 eV per atom and volumes by 1% on average. Its competing phases and elements may have used any of our builds. Put on one zero, their energies agreed within 0.13 meV per atom in nine of ten, but about one magnetic run in fifty ended in another state."}, "notes": ["A learned potential took the relaxation's first steps, and DFT finished it. No distortion of lower symmetry was looked for, except any that an order of spins or orbitals brings, so the crystal may be unstable against one.", "The values with spin–orbit coupling rest on a further run, with no atom moved. All the others leave it out. In our tests on six compounds, our DFT code and VASP differed by 0.01 eV per atom on average in the coupling's effect on the formation energy.", "The hull is built from a list of measured and predicted phases of these elements, in the same method. Most of those were relaxed by a learned potential and then loosely by DFT, which in a few left the potential's cell as it was.", "In our tests the cohesive energies of 22 transition metals missed by 0.4 eV per atom on average, and a compound carries its elements' errors in proportion.", "A label such as Sb1 counts that element's sites, in the structure's order.", "The formation energy is relative to bcc Ta, rhombohedral Sb and O₂ molecules.", "The relaxed crystal is itself among the listed phases, one from the Materials Project.", "The gap in r²SCAN is typically 20 to 30% too narrow, by our tests."], "values": {"formation_energy_eV_per_atom": -1.961, "energy_above_hull_meV_per_atom": 0, "cohesive_energy_eV_per_atom": 5.15, "band_gap_eV": 2.8, "gap_is_direct": false, "least_direct_gap_eV": 3.1, "density_g_per_cm3": 7.0, "volume_Å3_per_atom": 13.33, "magnetic_order": "none", "formation_energy_with_spin_orbit_eV_per_atom": -1.95, "band_gap_with_spin_orbit_eV": 2.79, "least_direct_gap_with_spin_orbit_eV": 3.09, "dimensions_of_bonding": 3, "is_polar": true, "nearest_neighbours_Å": {"Ta–O": 1.91, "Sb–O": 1.94}, "neighbours": {"Ta": "6 O at 1.91 to 2.07 Å [TaO₆ octahedron, angles 80 to 95°]", "Sb1 and Sb3": "5 O (4 at 2.02 to 2.30 and 1 at 2.61 to 2.65 Å) [1 more O at 3.02 to 3.05 Å]", "Sb2": "6 O at 1.94 to 2.06 Å [SbO₆ octahedron, angles 82 to 97°]", "O1 and O2": "1 Ta at 1.91 to 1.96 Å and 1 Sb at 1.94 to 1.97 Å (Ta–O–Sb 143 to 145°)", "O3": "2 Sb at 2.03 and 2.16 Å and 1 Ta at 2.07 Å", "O4": "3 Sb (1 at 2.03, 1 at 2.06 and 1 at 2.18 Å)", "O5": "3 Sb (1 at 2.01, 1 at 2.02 and 1 at 2.30 Å, the nearest two 137° apart)", "O6": "1 Ta at 1.98 Å and 2 Sb at 2.04 and 2.28 Å", "O7": "1 Ta at 1.97 Å and 2 Sb at 1.97 and 2.65 Å", "O8": "2 Sb at 1.95 and 2.61 Å and 1 Ta at 2.01 Å"}, "shortest_distances_of_other_pairs_Å": {"Sb–Sb": 3.39, "Ta–Sb": 3.54}, "lowest_mixture_of_other_formulas": [{"formula": "SbO2", "space_group": "C2/c", "share_of_atoms": 0.5, "formation_energy_eV_per_atom": -1.499, "structure_is_from": "the Materials Project"}, {"formula": "TaSbO4", "space_group": "Pnna", "share_of_atoms": 0.5, "formation_energy_eV_per_atom": -2.422, "structure_is_from": "the Materials Project"}], "energy_above_that_mixture_meV_per_atom": -1}, "structure": {"cell": {"a": 4.896, "b": 5.506, "c": 12.825, "beta": 112.31}, "sites": [["Ta", "2a", 0, 0.1194, 0], ["Sb", "2a", 0.2938, 0.2239, 0.7512], ["Sb", "2a", 0.5074, 0.381, 0.5032], ["Sb", "2a", 0.7044, 0.2715, 0.2521], ["O", "2a", 0.1712, 0.3921, 0.9554], ["O", "2a", 0.2373, 0.1096, 0.4521], ["O", "2a", 0.3241, 0.0977, 0.1602], ["O", "2a", 0.4965, 0.4011, 0.6617], ["O", "2a", 0.5094, 0.4302, 0.3482], ["O", "2a", 0.6852, 0.0706, 0.8498], ["O", "2a", 0.7634, 0.3321, 0.0568], ["O", "2a", 0.8492, 0.1673, 0.5596]], "relaxed_in": "r²SCAN", "before_relaxation": {"source": "a calculated one from the Materials Project", "space_group": "Pc", "cell": {"a": 4.892, "b": 5.5, "c": 12.789, "beta": 112.3}, "sites": [["Ta", "2a", 0, 0.1193, 0], ["Sb", "2a", 0.2918, 0.224, 0.7514], ["Sb", "2a", 0.5071, 0.3813, 0.5032], ["Sb", "2a", 0.7056, 0.2715, 0.2519], ["O", "2a", 0.1685, 0.3935, 0.9545], ["O", "2a", 0.2383, 0.1085, 0.4513], ["O", "2a", 0.3236, 0.0979, 0.1603], ["O", "2a", 0.4956, 0.4011, 0.6616], ["O", "2a", 0.5095, 0.4319, 0.3481], ["O", "2a", 0.6845, 0.0692, 0.8493], ["O", "2a", 0.7611, 0.3301, 0.0575], ["O", "2a", 0.8515, 0.1694, 0.5602]]}}, "notes_on_the_results": {"notes": ["Through its 6 O, Ta shares an edge with 1 Sb, and corners with 8 Sb. Through its 5 O, Sb1 shares edges with 1 Ta and 2 Sb, and corners with 1 Ta and 3 Sb (Sb–O–Sb 118 to 137°). Through its 6 O, Sb2 shares an edge with 1 Sb, and corners with 4 Ta and 4 Sb (Sb–O–Sb 118 to 137°). Through its 5 O, Sb3 shares edges with 3 Sb, and corners with 3 Ta and 1 Sb (Sb–O–Sb 137°).", "An estimate puts this formula's other structure higher. It rests on a stored DFT result in our DFT code's r²SCAN+D4, shifted by a fit to the scale of our DFT code's r²SCAN. Only the shift depends on a structure that a learned potential relaxed. The nearest is in space group P1, and is estimated to lie about 5 meV per atom higher.", "No moments survive from a start with parallel spins.", "The band gap is indirect, from a point near k = (0.16, 0, 0.18) to the zone-boundary point k = (0.5, 0.5, 0). The least direct gap lies at the zone-boundary point k = (0.5, 0.5, 0). Here k is in the reciprocal axes of the conventional cell."]}, "run_times": {"relaxation_and_ground_state": ["The learned potential PET-MAD, first guess at the structure, which DFT may not use (24 atoms): 15 s on 4 vCPUs (Intel Xeon).", "Our DFT code, r²SCAN single point, 2 runs (24 atoms): 15 s (24 k-points) and 36 s (32 k-points, spin-polarised) on 4 vCPUs (AMD EPYC).", "Our DFT code, r²SCAN single point (24 atoms, 120 k-points): 17 s on 16 vCPUs (AMD EPYC).", "Our DFT code, r²SCAN relaxation (24 atoms, 32 k-points, 7 steps): 18 s on 16 vCPUs (AMD EPYC).", "Our DFT code, r²SCAN single point with band energies, 3 runs (24 atoms, 32 k-points): from 12 s (bands at 20 k-points) to 22 s (bands at 75 k-points) on 16 vCPUs (AMD EPYC), summing to 50 s.", "Our DFT code, r²SCAN+SOC single point with band energies (24 atoms, 24 k-points, bands at 13 k-points): 31 s on 16 vCPUs (AMD EPYC).", "Together these used 35 vCPU-minutes."]}}